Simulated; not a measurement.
{"formula": "Na2LiRhH6", "space_group": "P-3m1", "property": "band gap under pressure", "method": {"name": "r²SCAN, from cells of slightly less and more volume with the shape and atoms relaxed, at 0 K", "program": "dft", "known_error": "In our tests of r²SCAN on nine mostly stiff crystals without moments, the gap's dE/d ln V was on average 1.0 eV from the measured one and its dE/dP 7 meV per GPa, though a soft crystal's error per GPa can be many times that."}, "notes": ["The remaining notes are on the crystal's structure and ground state.", "The gap in r²SCAN is typically 20 to 30% too narrow, by our tests."], "caution": "Some of these results are doubtful; see the notes after them.", "structure": {"cell": {"a": 5.183, "c": 4.957}, "sites": [["Na", "2d", "1/3", "2/3", 0.354], ["Li", "1a", 0, 0, 0], ["Rh", "1b", 0, 0, 0.5], ["H", "6i", 0.1488, 0.8512, 0.6987]], "relaxed_in": "r²SCAN", "starting_structure": "a calculated one, made by putting other elements into a structure from the Materials Project or the Crystallography Open Database and relaxing it with the learned potential PET-OMat"}, "values": {"gap_slope_with_pressure_meV_per_GPa": -73.3, "gap_slope_with_log_volume_eV": 1.56, "least_direct_gap_slope_with_log_volume_eV": -0.01, "hydrostatic_bulk_modulus_GPa": 21.3}, "ground_state": {"method": "r²SCAN", "program": "dft", "energy_above_hull_meV_per_atom": 0, "band_gap_eV": 3.32, "magnetic_order": "none"}, "notes_on_the_results": {"notes": ["With 2% less and more volume (steps of 0.02 in ln V), and the shape and atoms relaxed, the pressure changes by +0.44 and −0.41 GPa, which is a bulk modulus of 21.3 GPa. Each 1% of volume changes a by 0.34% and c by 0.32%.", "The r²SCAN gap changes by −35 meV when squeezed and by +27 meV when stretched, so dE/d ln V is 1.56 eV and dE/dP is −73.3 meV per GPa.", "The least direct gap changes by 0 meV when squeezed and by 0 meV when stretched, so its dE/d ln V is −0.01 eV and its dE/dP is 0.3 meV per GPa.", "A slope of under 1 eV in the volume is within the method's error, so even its sign is unsure."]}, "run_times": {"this_property": ["r²SCAN relaxation in a fixed cell, 5 runs (10 atoms, 392 k-points): from 3 s (1 step) to 12 s (4 steps) on 16 vCPUs (Intel Xeon), summing to 37 s.", "r²SCAN single point with band energies, 3 runs (10 atoms, 5×5×5 k-mesh): from 6 s (bands at 40 k-points) to 10 s (bands at 41 k-points) on 4 vCPUs (Intel Xeon), summing to 22 s.", "Together these used 11 vCPU-minutes."]}}